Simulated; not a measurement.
{"formula": "NdCd", "space_group": "Pm-3m", "property": "relaxed structure and formation energy", "method": {"name": "r²SCAN", "program": "our DFT code", "known_error": "On compounds of trivalent lanthanides with 4f in the core in our tests, it missed measured volumes by 1.5% and five formation enthalpies by 0.1 eV per atom on average. Its competing phases and elements may have used one too. Put on one zero, their energies agreed within 0.13 meV per atom in nine of ten, but about one magnetic run in fifty ended in another state."}, "notes": ["A learned potential took the relaxation's first steps, and DFT finished it. No distortion of lower symmetry was looked for, except any that an order of spins or orbitals brings, so the crystal may be unstable against one.", "The hull is built from a list of measured and predicted phases of these elements, in the same method. Most of those were relaxed by a learned potential and then loosely by DFT, which in a few left the potential's cell as it was.", "The states at the Fermi level are averaged over about 0.1 eV.", "The formation energy is relative to double hcp Nd and hcp Cd.", "Nd is calculated as trivalent, with its 4f electrons held in the core, so their moment and levels are left out. Its PAW file is pslibrary's, regenerated with an added f projector that was set by agreement with VASP.", "Holding 4f in the core leaves false steps in formation energy from one lanthanide to the next. The energy above the hull mostly cancels these steps. A frozen 4f shell overstates the lanthanides' contraction. In our r²SCAN tests against measured cells, insulators' volumes were typically 2% too large with Pr or Nd and 1 to 2% too small with Dy to Tm, against 0.5% too large with Y, La or Lu."], "caution": "Some of these results are doubtful; see the notes after them.", "structure": {"cell": {"a": 3.841}, "sites": [["Nd", "1a", 0, 0, 0], ["Cd", "1b", 0.5, 0.5, 0.5]], "relaxed_in": "r²SCAN", "before_relaxation": {"source": "a calculated one from the Materials Project", "space_group": "Pm-3m", "cell": {"a": 3.845}, "sites": [["Nd", "1a", 0, 0, 0], ["Cd", "1b", 0.5, 0.5, 0.5]]}}, "values": {"formation_energy_eV_per_atom": -0.377, "energy_above_hull_meV_per_atom": 0, "band_gap_eV": 0.0, "states_at_fermi_level_per_eV_per_atom": 0.92, "unenhanced_sommerfeld_coefficient_mJ_per_K2_per_mol_of_atoms": 2.17, "density_g_per_cm3": 7.52, "volume_Å3_per_atom": 28.32, "magnetic_order_without_4f_moments": "ferromagnetic", "kind_of_order_is_decided_in_this_method": true, "net_moment_without_4f_moments_μB_per_formula_unit": 0.51, "dimensions_of_bonding": 3, "is_polar": false, "nearest_neighbours_Å": {"Nd–Cd": 3.33}, "neighbours": {"Nd": "8 Cd at 3.33 Å and 6 Nd at 3.84 Å", "Cd": "8 Nd at 3.33 Å [cube]"}, "shortest_distances_of_other_pairs_Å": {"Cd–Cd": 3.84}, "lowest_mixture_of_other_formulas": [{"formula": "Nd3Cd2", "space_group": "P4/mmm", "share_of_atoms": 0.625, "formation_energy_eV_per_atom": -0.296, "structure_is_from": "Alexandria"}, {"formula": "NdCd2", "space_group": "P6/mmm", "share_of_atoms": 0.375, "formation_energy_eV_per_atom": -0.4, "structure_is_from": "the Materials Project"}], "energy_above_that_mixture_meV_per_atom": -42}, "measured": ["The measured melting point is 1313 K, by differential thermal analysis (Skołyszewska-Kühberger et al., Journal of Alloys and Compounds, 2014)."], "notes_on_the_results": {"notes": ["Its only moments lie outside the 4f shells of Nd. The real crystal's order would be set by the 4f moments, which are left out.", "An estimate puts this formula's other structure higher. It rests on a stored DFT result in VASP's r²SCAN, shifted by a fit to the scale of our DFT code's r²SCAN. Only the shift depends on a structure that a learned potential relaxed. The nearest is in space group P4/mmm, and is estimated to lie about 5 meV per atom higher.", "The relaxed crystal is itself among the listed phases, one from the Materials Project, and the Materials Project or the COD lists a sample in its space group.", "DFT often gives a metal weak moments, outside its 4f shells, that the real one lacks, so this one's may not be real."]}, "run_times": {"relaxation_and_ground_state": ["The learned potential PET-OMat, first guess at the structure, which DFT may not use (2 atoms): 8 s on 4 vCPUs (AMD EPYC).", "Our DFT code, r²SCAN single point, 8 runs: from 5 s (2 atoms, 256 k-points, spin-polarised) to 11 s (4 atoms, 686 k-points, spin-polarised, light settings) on 4 vCPUs, summing to 59 s.", "Our DFT code, r²SCAN single point (8 atoms, 432 k-points, spin-polarised, light settings): 11 s on 16 vCPUs (AMD EPYC).", "Our DFT code, r²SCAN relaxation, 3 runs (2 atoms): from 13 s (1,458 k-points, spin-polarised, 3 steps) to 17 s (3,456 k-points, spin-polarised, 4 steps) on 4 vCPUs (AMD EPYC), summing to 46 s.", "Our DFT code, r²SCAN single point with band energies (2 atoms, 3,456 k-points, bands at 140 k-points, spin-polarised): 15 s on 4 vCPUs (AMD EPYC).", "Together these used 11 vCPU-minutes."]}}